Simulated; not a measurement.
{"material": "amorphous Si₇₃C₂₇ at 2.174 g/cm³", "family": "covalent amorphous films", "design": {"base": "Si", "second": "C", "second_percent": 27, "third": null, "third_percent": 0, "fourth": null, "fourth_percent": 0, "packing": 89}, "nominal_atomic_percent": {"C": 27.0, "Si": 73.0}, "method": "One cell of this glass, which learned potentials quenched from the melt and DFT then relaxed. One cell's values scatter about the glass's. Springs hindered gas molecules from forming while it was hot, and where there is Si they also hinder any O from bonding to C or H. The density is an input. So fast a quench leaves far more dangling bonds than a real film has, and the composition may really crystallise or unmix. VASP then calculated the cells in r²SCAN+rVV10 at one k-point, without spin. A cell counts as relaxed if no force is over 0.15 eV/Å. A learned potential proposes how the ions follow a strain or a field, and directions in which it slides are pinned. That can leave one cell's modulus a fifth too high. The moduli are Voigt's averages, an upper bound. Neighbours are counted within 0.4 Å of the sum of their covalent radii but not across four-membered rings, and their means are over the atoms other than hydrogen. The mean bond length averages each kind of bond's median, and leaves out bonds to hydrogen. The formation energy is from the elements' crystals and molecules, whose runs had their own cutoff and k-meshes, with no correction. The electrons' responses are plain r²SCAN's. The spectrum is of independent electrons on a finer mesh, with the empty bands raised by HSE06's shift. The index is at 633 nm, from ε∞ in a finite field, with that spectrum's dispersion. A defect's absorption can pull a cell's index below √ε∞.", "check_against_measurements": {"summary": "Against measurements on deposited films, at their measured densities, this method's mean error, and its root-mean-square error in a change, were: Young's modulus 15% high and 31% (9 cases, and 4 with no value); index 31% high and 76% (10 cases, and 7 with no value); dielectric constant κ 4% low and 23% (13 cases, and 1 with no value). Over amorphous materials of all sorts, they were 1% high and 2% for 50 bond lengths, and 1% high and 13% for 53 coordination numbers. The index did no better than predicting no change. No formation energy or thermal conductivity was compared.", "properties": {"Young's modulus": {"bar": "missed, with an error in a change of 31%, against a bar of 22% and 143% for predicting no change", "least_change_taken_as_resolved": "37%"}, "dielectric constant κ": {"bar": "missed, with an error in a change of 23%, against a bar of 15% and 40% for predicting no change", "least_change_taken_as_resolved": "27%"}, "mean bond length": {"bar": "missed, with an error in a change of 2.7% among films, against a bar of 2% and 22% for predicting no change", "least_change_taken_as_resolved": "4%"}, "mean coordination number": {"bar": "missed, with an error in a change of 13% (15% among films), against a bar of 10% and 69% for predicting no change", "least_change_taken_as_resolved": "17%"}}, "failed": {"refractive index": "an error in a change of 76%, against a bar of 3.5% and 18% for predicting no change"}}, "atoms_in_the_cell": {"C": 27, "Si": 73}, "density_g_per_cm3": 2.174, "youngs_modulus_gpa": 126.359, "mean_coordination": 3.92, "mean_bond_length_angstrom": 2.155, "formation_energy_ev_per_atom": 0.344, "pressure_gpa": -5.718, "bulk_modulus_gpa": 63.409, "shear_modulus_gpa": 54.098, "hse06_gap_between_levels_at_gamma_ev": 0.271, "failures": ["It gave no response to a field. Its gap in r²SCAN is under 0.25 eV, which is too narrow for a finite field."], "structure_from_the_learned_potential": {"cubic_cell_side_angstrom": 12.195, "positions_angstrom": {"C": [[10.67, 10.059, 10.424], [7.164, 9.311, 2.333], [3.489, 9.029, 0.239], [3.037, 4.416, 6.789], [2.542, 8.439, 9.638], [8.653, 8.0, 9.589], [1.531, 7.351, 6.997], [1.827, 2.498, 8.782], [2.097, 5.354, 9.223], [6.468, 8.987, 11.701], [2.847, 5.324, 2.392], [4.53, 6.333, 4.786], [5.756, 8.794, 8.833], [0.667, 10.323, 8.302], [11.618, 7.646, 8.96], [8.727, 11.138, 0.418], [11.997, 4.805, 7.221], [9.48, 8.228, 0.448], [7.219, 5.48, 9.345], [4.673, 6.532, 10.745], [4.788, 3.506, 9.162], [10.926, 0.52, 10.282], [4.443, 6.742, 7.91], [1.333, 10.88, 11.26], [6.128, 4.666, 6.682], [0.345, 8.142, 11.859], [7.997, 11.041, 9.534]], "Si": [[11.009, 9.248, 12.016], [10.76, 2.074, 3.065], [3.921, 9.687, 9.114], [10.319, 10.746, 1.485], [0.059, 3.957, 3.485], [11.171, 4.173, 5.618], [6.98, 1.859, 7.724], [11.653, 6.878, 10.681], [1.483, 11.421, 0.967], [1.567, 5.553, 7.355], [0.012, 3.403, 8.612], [2.359, 11.038, 7.633], [4.559, 5.802, 1.642], [4.493, 5.541, 6.522], [1.431, 7.9, 5.269], [5.282, 5.028, 11.755], [11.634, 0.471, 1.535], [2.523, 9.333, 1.86], [2.083, 1.273, 7.301], [1.95, 9.077, 11.278], [10.974, 6.462, 7.612], [5.064, 10.208, 0.034], [9.482, 7.443, 4.127], [8.503, 2.368, 2.12], [4.935, 8.39, 7.192], [12.056, 0.534, 6.674], [5.329, 8.072, 4.887], [3.396, 2.886, 5.761], [8.664, 2.968, 11.969], [1.069, 8.437, 8.435], [5.948, 10.66, 2.241], [4.111, 9.849, 3.648], [10.409, 8.309, 2.133], [5.76, 6.846, 9.253], [12.147, 11.106, 10.029], [10.583, 1.851, 5.446], [1.075, 5.234, 1.702], [4.628, 11.519, 10.389], [5.971, 3.002, 5.777], [5.943, 5.808, 3.517], [6.362, 4.044, 8.433], [2.388, 3.94, 3.799], [7.192, 9.266, 9.896], [11.0, 1.793, 11.755], [8.749, 10.873, 7.686], [0.726, 3.455, 12.073], [7.707, 5.162, 11.179], [2.971, 9.711, 5.708], [0.542, 7.671, 1.486], [9.115, 5.157, 4.841], [7.936, 9.332, 0.677], [8.527, 6.489, 8.387], [10.219, 8.905, 9.109], [11.38, 10.393, 7.066], [9.079, 1.061, 7.134], [7.466, 0.228, 1.21], [6.74, 1.564, 11.506], [7.27, 8.001, 3.548], [2.289, 2.236, 10.705], [3.279, 6.727, 9.475], [7.477, 5.928, 6.315], [2.637, 0.054, 11.327], [7.372, 3.775, 3.847], [0.604, 4.907, 10.294], [10.873, 1.413, 8.601], [2.769, 6.213, 4.095], [9.28, 7.023, 11.236], [11.207, 8.131, 5.749], [6.676, 0.25, 9.538], [4.866, 7.704, 12.186], [9.418, 11.392, 10.768], [4.681, 2.909, 10.874], [3.114, 3.862, 8.573]]}}, "structure_relaxed_by_dft": {"cubic_cell_side_angstrom": 12.195, "positions_angstrom": {"C": [[10.691, 10.067, 10.428], [7.078, 9.362, 2.345], [3.509, 9.011, 0.228], [3.042, 4.398, 6.787], [2.594, 8.432, 9.596], [8.681, 7.961, 9.637], [1.591, 7.392, 6.94], [1.838, 2.485, 8.788], [2.127, 5.366, 9.191], [6.47, 8.969, 11.738], [2.816, 5.318, 2.422], [4.464, 6.38, 4.823], [5.838, 8.723, 8.846], [0.709, 10.335, 8.274], [11.648, 7.668, 8.944], [8.742, 11.151, 0.439], [12.006, 4.837, 7.203], [9.488, 8.257, 0.461], [7.277, 5.394, 9.418], [4.685, 6.479, 10.788], [4.802, 3.473, 9.192], [10.967, 0.526, 10.282], [4.542, 6.667, 7.952], [1.363, 10.875, 11.222], [6.138, 4.655, 6.704], [0.369, 8.147, 11.839], [8.02, 11.017, 9.545]], "Si": [[11.04, 9.27, 12.022], [10.763, 2.069, 3.083], [4.022, 9.602, 9.011], [10.345, 10.749, 1.509], [12.161, 3.994, 3.479], [11.097, 4.215, 5.631], [6.988, 1.822, 7.732], [11.68, 6.894, 10.667], [1.49, 11.422, 0.916], [1.597, 5.569, 7.321], [0.021, 3.421, 8.593], [2.419, 10.978, 7.539], [4.522, 5.782, 1.664], [4.495, 5.509, 6.544], [1.271, 7.889, 5.219], [5.305, 4.982, 11.807], [11.637, 0.481, 1.528], [2.478, 9.307, 1.798], [2.122, 1.243, 7.296], [1.99, 9.074, 11.234], [10.953, 6.453, 7.657], [5.068, 10.216, 0.018], [9.379, 7.532, 4.124], [8.508, 2.397, 2.143], [5.655, 7.958, 7.144], [12.068, 0.584, 6.692], [5.066, 8.226, 4.908], [3.399, 2.873, 5.734], [8.702, 2.934, 11.978], [1.105, 8.452, 8.408], [5.896, 10.761, 2.218], [3.972, 9.93, 3.562], [10.407, 8.349, 2.152], [5.811, 6.743, 9.346], [12.169, 11.111, 10.016], [10.554, 1.865, 5.459], [1.063, 5.22, 1.699], [4.643, 11.447, 10.313], [5.986, 3.016, 5.778], [5.863, 5.877, 3.544], [6.387, 4.002, 8.446], [2.298, 3.933, 3.845], [7.236, 9.229, 9.942], [11.03, 1.798, 11.76], [8.715, 10.735, 7.656], [0.741, 3.477, 12.046], [7.751, 5.11, 11.259], [2.472, 10.0, 5.342], [0.539, 7.66, 1.475], [9.014, 5.312, 4.915], [7.932, 9.362, 0.7], [8.574, 6.43, 8.452], [10.222, 8.905, 9.129], [11.398, 10.426, 7.053], [9.093, 0.985, 7.161], [7.495, 0.274, 1.197], [6.772, 1.546, 11.475], [7.102, 8.104, 3.619], [2.291, 2.218, 10.712], [3.331, 6.721, 9.459], [7.343, 6.128, 6.462], [2.68, 0.032, 11.267], [7.364, 3.858, 3.872], [0.627, 4.925, 10.257], [10.866, 1.438, 8.601], [2.697, 6.197, 4.131], [9.294, 7.015, 11.274], [11.068, 8.15, 5.774], [6.678, 0.202, 9.53], [4.883, 7.677, 0.01], [9.431, 11.398, 10.765], [4.709, 2.864, 10.904], [3.13, 3.857, 8.576]]}}, "run_times": ["melt and quenches on learned NEPs in LAMMPS, and an anneal on PET-MAD-S 1.6, 6 runs (100 atoms): 4,053 to 4,363 s each on 4 vCPUs (AMD EPYC).", "r²SCAN+rVV10 relaxation in VASP, 6 runs (100 atoms): 582 to 1,621 s each on 16 vCPUs (AMD EPYC).", "r²SCAN response to a field in VASP, 3 runs (100 atoms): 1,654 to 2,777 s each on 16 vCPUs (AMD EPYC).", "r²SCAN+rVV10 force constants in VASP, 3 runs (100 atoms): 651 to 1,028 s each on 16 vCPUs (AMD EPYC).", "r²SCAN+rVV10 elastic constants in VASP, 6 runs (100 atoms): 803 to 2,615 s each on 16 vCPUs (AMD EPYC, Intel Xeon).", "HSE06 levels in VASP, 4 runs (100 atoms): 90 to 232 s each on 16 vCPUs (AMD EPYC).", "r²SCAN optical spectrum in VASP, 4 runs (100 atoms): 374 to 1,327 s each on 16 vCPUs (AMD EPYC, Intel Xeon).", "r²SCAN response to a field in VASP, with no result: 119 s on 16 vCPUs (AMD EPYC)."]}